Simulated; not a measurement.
{"material": "amorphous Hf₄₈Y₃₃Si₁₉ oxide", "family": "amorphous high-κ oxides", "design": {"base": "Hf", "second": "Y", "second_percent": 33, "third": "Si", "third_percent": 19, "fourth": null, "fourth_percent": 0, "nitrogen": 0}, "nominal_atomic_percent": {"Hf": 16.93, "O": 64.73, "Si": 6.7, "Y": 11.64}, "method": "One cell of this glass, which learned potentials quenched from the melt and DFT then relaxed. One cell's values scatter about the glass's. Springs kept the hot anions from pairing. So fast a quench leaves more disorder than a real glass has, and the composition may really crystallise or unmix. VASP then calculated the cells in r²SCAN+rVV10 at one k-point, without spin. A learned potential proposes how the ions follow a strain or a field, and directions in which it slides are pinned. That can leave one cell's modulus a fifth too high. The moduli are Voigt's averages, an upper bound. Neighbours are counted within 1.32 times the cation's usual distance to its three nearest anions, and their means are over the cations. The mean bond length averages each kind of bond's median. The formation energy is from the elements' crystals and molecules, with no correction. The electrons' responses are plain r²SCAN's. The spectrum is of independent electrons on a finer mesh, with the empty bands raised by HSE06's shift. Tauc's line is fitted where α is 30,000 to 200,000 per cm, and no gap is given where it ends well below the cells' lowest transitions. The index is at 633 nm, from ε∞ in a finite field, with that spectrum's dispersion.", "check_against_measurements": {"summary": "Against measurements on dense films and bulk glasses of oxides and oxynitrides, this method's mean error, and its root-mean-square error in a change, were: density 1% low and 5% (45 cases); Young's modulus 18% low and 21% (29 cases); index 1% high and 3% (34 cases); dielectric constant κ 3% low and 37% (76 cases); Tauc gap 13% low and 23% (31 cases, and 1 with no value). Over amorphous materials of all sorts, they were 1% high and 2% for 50 bond lengths, and 1% high and 13% for 53 coordination numbers. No formation energy or thermal conductivity was compared.", "properties": {"density": {"bar": "met", "least_change_taken_as_resolved": "12%"}, "Young's modulus": {"bar": "missed, with an error in a change of 21% (23% among films), against a bar of 11% and 64% for predicting no change", "least_change_taken_as_resolved": "26%"}, "refractive index": {"bar": "missed, with an error in a change of 4.1% among films, against a bar of 3.5% and 19% for predicting no change", "least_change_taken_as_resolved": "7%"}, "dielectric constant κ": {"bar": "missed, with an error in a change of 37% (45% among films), against a bar of 15% and 90% for predicting no change", "least_change_taken_as_resolved": "57%"}, "Tauc gap": {"bar": "missed, with an error in a change of 23%, against a bar of 9% and 39% for predicting no change", "least_change_taken_as_resolved": "26%"}, "mean bond length": {"bar": "missed, with an error in a change of 2.7% among films, against a bar of 2% and 22% for predicting no change", "least_change_taken_as_resolved": "4%"}, "mean coordination number": {"bar": "missed, with an error in a change of 13% (15% among films), against a bar of 10% and 69% for predicting no change", "least_change_taken_as_resolved": "17%"}}}, "atoms_in_the_cell": {"Hf": 17, "O": 66, "Si": 7, "Y": 12}, "density_g_per_cm3": 6.88, "youngs_modulus_gpa": 158.781, "mean_coordination": 6.194, "mean_bond_length_angstrom": 2.133, "formation_energy_ev_per_atom": -3.657, "static_dielectric_constant": 15.257, "refractive_index": 1.962, "tauc_gap_ev": 5.817, "bulk_modulus_gpa": 136.915, "shear_modulus_gpa": 60.756, "electronic_dielectric_constant": 3.753, "hse06_gap_between_levels_at_gamma_ev": 5.706, "failures": [], "structure_from_the_learned_potential": {"cubic_cell_side_angstrom": 10.981, "positions_angstrom": {"Hf": [[5.01, 4.191, 6.985], [10.287, 4.294, 5.062], [2.358, 7.892, 10.802], [3.593, 10.175, 5.281], [6.393, 9.793, 3.447], [0.977, 9.755, 2.095], [1.108, 9.478, 7.684], [7.606, 6.321, 5.124], [9.8, 6.586, 7.619], [10.75, 4.669, 10.178], [2.496, 1.422, 7.471], [9.572, 8.542, 10.618], [7.399, 9.613, 6.524], [5.519, 1.544, 1.896], [4.765, 2.64, 9.93], [2.912, 4.095, 3.668], [5.362, 2.006, 4.783]], "O": [[0.509, 5.463, 6.638], [5.959, 5.879, 6.233], [3.823, 4.348, 10.587], [9.567, 3.381, 3.465], [0.837, 0.491, 8.301], [7.134, 10.061, 8.464], [2.47, 8.58, 5.958], [10.914, 8.083, 6.604], [10.898, 0.398, 3.505], [8.791, 5.119, 6.31], [1.488, 0.337, 5.804], [5.277, 9.389, 6.551], [9.935, 4.696, 1.134], [2.622, 8.636, 1.781], [1.875, 8.15, 8.891], [9.46, 4.629, 8.702], [3.274, 6.208, 4.427], [1.529, 2.377, 3.916], [7.165, 5.331, 3.571], [10.109, 6.837, 9.616], [6.93, 2.245, 3.366], [9.15, 10.386, 5.931], [0.434, 8.194, 0.65], [4.674, 8.744, 4.178], [3.076, 10.366, 7.594], [9.006, 1.515, 1.614], [6.177, 2.907, 0.589], [3.19, 5.386, 7.194], [10.875, 2.734, 10.598], [4.07, 2.732, 8.004], [9.615, 2.623, 5.989], [7.509, 7.972, 10.624], [1.384, 0.351, 0.646], [6.783, 10.894, 1.645], [0.928, 5.009, 3.814], [5.888, 0.88, 9.608], [2.309, 10.674, 3.546], [7.419, 8.386, 4.728], [3.66, 5.221, 2.098], [6.838, 0.149, 5.164], [0.478, 8.304, 3.446], [2.904, 1.443, 9.581], [8.955, 7.485, 1.643], [8.255, 7.671, 7.02], [4.945, 0.244, 3.534], [6.469, 2.934, 6.267], [1.607, 3.164, 6.844], [1.374, 4.739, 9.014], [4.121, 3.655, 5.265], [8.473, 1.423, 8.843], [3.273, 9.89, 10.453], [8.505, 10.247, 3.094], [3.991, 1.062, 5.921], [4.923, 7.53, 8.538], [8.273, 10.724, 10.696], [1.608, 5.86, 0.439], [6.019, 4.143, 8.862], [10.394, 9.531, 9.128], [6.35, 8.103, 2.125], [4.117, 7.088, 0.247], [6.905, 5.794, 0.858], [4.352, 2.711, 3.065], [3.999, 1.215, 0.662], [9.998, 10.132, 1.098], [9.745, 6.441, 4.404], [2.0, 3.533, 1.537]], "Si": [[8.518, 10.945, 1.488], [2.79, 4.738, 0.798], [1.32, 0.81, 4.266], [7.411, 0.355, 9.435], [1.744, 4.641, 7.471], [2.825, 0.421, 10.849], [7.405, 7.313, 1.146]], "Y": [[9.66, 8.847, 4.552], [4.323, 7.312, 6.389], [0.032, 2.616, 1.9], [1.303, 6.95, 5.08], [10.455, 0.7, 9.929], [10.811, 6.414, 2.165], [8.782, 1.241, 4.419], [7.758, 3.966, 2.015], [4.814, 9.664, 8.755], [4.229, 7.301, 2.557], [5.591, 6.084, 10.009], [8.238, 3.229, 7.582]]}}, "structure_relaxed_by_dft": {"cubic_cell_side_angstrom": 10.892, "positions_angstrom": {"Hf": [[5.047, 4.179, 6.896], [10.576, 3.86, 5.255], [2.302, 7.826, 10.685], [3.571, 10.1, 5.242], [6.333, 9.7, 3.42], [0.981, 9.71, 2.056], [1.065, 9.459, 7.609], [7.735, 6.223, 5.024], [9.759, 6.518, 7.558], [10.693, 4.673, 10.142], [2.436, 1.449, 7.401], [9.476, 8.479, 10.537], [7.321, 9.462, 6.486], [5.442, 1.525, 1.86], [4.711, 2.613, 9.818], [2.911, 4.12, 3.643], [5.302, 1.974, 4.735]], "O": [[0.572, 5.501, 6.641], [6.03, 5.802, 6.138], [3.799, 4.317, 10.474], [9.573, 3.254, 3.625], [0.776, 0.565, 8.231], [7.042, 9.909, 8.42], [2.478, 8.523, 5.928], [10.807, 8.077, 6.543], [10.761, 0.339, 3.501], [8.958, 4.973, 6.163], [1.391, 0.259, 5.794], [5.195, 9.349, 6.498], [9.863, 4.633, 1.191], [2.636, 8.613, 1.727], [1.899, 8.094, 8.765], [9.379, 4.632, 8.665], [3.278, 6.158, 4.367], [1.375, 2.397, 4.032], [7.161, 5.268, 3.493], [10.09, 6.791, 9.558], [6.856, 2.206, 3.32], [9.034, 10.314, 5.961], [0.422, 8.14, 0.66], [4.638, 8.644, 4.149], [3.033, 10.362, 7.544], [8.895, 1.546, 1.532], [6.13, 2.864, 0.551], [3.232, 5.37, 7.129], [10.766, 2.74, 10.517], [3.965, 2.787, 7.9], [9.619, 2.37, 6.14], [7.418, 7.851, 10.484], [1.304, 0.444, 0.655], [6.685, 10.785, 1.604], [0.944, 4.978, 3.837], [5.76, 0.811, 9.531], [2.293, 10.666, 3.502], [7.368, 8.304, 4.699], [3.654, 5.189, 2.046], [6.723, 0.128, 5.141], [0.556, 8.292, 3.421], [2.819, 1.508, 9.483], [8.875, 7.442, 1.589], [8.17, 7.533, 7.003], [4.875, 0.223, 3.501], [6.461, 2.86, 6.201], [1.498, 3.236, 6.619], [1.412, 4.588, 8.954], [4.122, 3.655, 5.211], [8.33, 1.406, 8.802], [3.133, 9.855, 10.34], [8.396, 10.219, 3.082], [3.854, 1.11, 5.831], [4.943, 7.413, 8.375], [8.176, 10.579, 10.611], [1.577, 5.799, 0.411], [6.035, 4.049, 8.765], [10.333, 9.471, 9.062], [6.301, 8.032, 2.089], [4.093, 7.071, 0.168], [6.843, 5.698, 0.839], [4.264, 2.667, 3.032], [3.92, 1.243, 0.637], [9.899, 10.055, 1.112], [9.67, 6.658, 4.311], [1.98, 3.495, 1.553]], "Si": [[8.419, 10.873, 1.471], [2.763, 4.682, 0.775], [1.251, 0.785, 4.273], [7.291, 0.306, 9.366], [1.798, 4.651, 7.419], [2.73, 0.48, 10.743], [7.332, 7.22, 1.112]], "Y": [[9.627, 8.89, 4.48], [4.381, 7.239, 6.211], [0.014, 2.576, 1.908], [1.283, 6.936, 5.054], [10.311, 0.738, 9.856], [10.67, 6.373, 2.254], [8.646, 1.238, 4.474], [7.726, 3.878, 1.974], [4.713, 9.517, 8.699], [4.2, 7.259, 2.482], [5.578, 6.024, 9.881], [8.164, 3.223, 7.579]]}}, "run_times": ["melt and quench on the learned potential PET-MAD-S 1.6 (with VASP's single points, to correct its pressure), 6 runs (97 to 102 atoms): 5,770 to 8,159 s each on 4 vCPUs (AMD EPYC, Intel Xeon).", "r²SCAN+rVV10 relaxation in VASP, 6 runs (97 to 102 atoms): 329 to 1,253 s each on 16 vCPUs (AMD EPYC, Intel Xeon).", "r²SCAN response to a field in VASP, 4 runs (99 to 102 atoms): 1,297 to 1,896 s each on 16 vCPUs (AMD EPYC).", "r²SCAN+rVV10 force constants in VASP, 4 runs (99 to 102 atoms): 347 to 1,734 s each on 16 vCPUs (AMD EPYC, Intel Xeon).", "r²SCAN+rVV10 elastic constants in VASP, 6 runs (97 to 102 atoms): 795 to 1,240 s each on 16 vCPUs (AMD EPYC, Intel Xeon).", "HSE06 levels in VASP, 4 runs (99 to 102 atoms): 286 to 381 s each on 16 vCPUs (AMD EPYC).", "r²SCAN optical spectrum in VASP, 4 runs (99 to 102 atoms): 429 to 1,627 s each on 16 vCPUs (AMD EPYC, Intel Xeon)."]}